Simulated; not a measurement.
{"series": "A molecule breaks one of a surface atom's bonds (the etchant: HF; the proton's relay: HF; the surface: α-quartz SiO₂(10-10) with 7.6 vicinal silanols per nm²; the site: 1; the bond: to *O (a back bond); the atom's bonds to the solid: 3)", "what_changes": "the atom's end groups", "about": "These values are gathered from the members' own records, and the series may have further members that aren't given here. A pair of members is compared in the methods that have both. The methods disagree on it if two put it in opposite orders, each by more than any stated margin, and it's otherwise too close to tell if one is within that margin. Signs are counted likewise. A percentage is null where the mean size is within the margin. Agreement between methods doesn't show that they're right.", "quantities": [{"quantity": "the barrier from the lowest earlier minimum on the surface to the saddle, in eV"}, {"quantity": "the largest rise on the whole way from the reactants to the products, any desorption included, in eV"}, {"quantity": "the saddle's energy from the gas, in eV"}, {"quantity": "the adsorption energy, in eV", "methods_and_checks": ["Plane-wave PAW DFT on slabs in VASP 6.6.1, with no zero-point terms. A learned potential proposed the structures, r²SCAN+rVV10 converged them, and any other method is a single point on those. Where 17 saddles from the same search were set against experiments, mostly for small molecules on silicon and metals, r²SCAN+rVV10's energy from the gas was off by 0.38 eV on average (70% of their mean size), and too low in 16. Against seven measured activation energies of eliminations from silanes, halodisilanes and germanes in the gas, r²SCAN+rVV10 with zero-point terms was off by 0.18 eV on average (8%), and missed our mark on the changes between like reactions (0.28 eV off, or about 100% of their mean size). On those molecules ωB97M-V (7%) and CCSD(T) (5%) met our marks. The highest step of one atom's removal didn't predict the measured activation energies of eight whole etches of Si and SiO₂, and missed our mark. Three of those, all by halogens or their atoms, had a stage for which no path to a stable product was found, and the other five were off by 0.8 eV on average (about 80%). These checks, and any counts of repeated searches, are from calculations in our DFT code, another code. The quickest 26 of 28 steps that were searched afresh in both codes had the same sort of outcome, though in one a search found only a part of the path. Their r²SCAN+rVV10 barriers and other energies differed by a mean 0.018 eV (under 2%), and by at most 0.05 eV but for two reaction energies (0.13 and 0.28 eV), whose searches probably found different products. The other 2 weren't compared. RPBE has no dispersion term, so can put a state that dispersion binds, as it does a large adsorbed molecule, far too high. The methods' agreement is therefore also counted without it. A value “on a cluster” is a hybrid's on the slab, corrected to the named method on a cluster that is cut from it, and so isn't independent of that hybrid's."], "agreement": {"margin": 0.03, "all methods but CCSD(T) on a cluster and RPBE and ωB97M-V on a cluster": {"on_each_pair's_order": {"agree": 1, "disagree": 0}}, "all methods": {"on_each_pair's_order": {"agree": 0, "disagree": 1}}, "HSE06-D3(BJ) against r²SCAN+rVV10": {"on_each_pair's_order": {"agree": 1, "disagree": 0}, "mean_difference": 0.105, "mean_absolute_difference_as_percent_of_the_mean_size": 8.3}, "rev-vdW-DF2 against r²SCAN+rVV10": {"on_each_pair's_order": {"agree": 1, "disagree": 0}, "mean_difference": 0.105, "mean_absolute_difference_as_percent_of_the_mean_size": 8.3}, "CCSD(T) on a cluster against r²SCAN+rVV10": {"on_each_pair's_order": {"agree": 1, "disagree": 0}, "mean_difference": 0.145, "mean_absolute_difference_as_percent_of_the_mean_size": 11.4}, "RPBE against r²SCAN+rVV10": {"on_each_pair's_order": {"agree": 0, "disagree": 1}, "mean_difference": 0.63, "mean_absolute_difference_as_percent_of_the_mean_size": 49.6}, "ωB97M-V on a cluster against r²SCAN+rVV10": {"on_each_pair's_order": {"agree": 1, "disagree": 0}, "mean_difference": 0.105, "mean_absolute_difference_as_percent_of_the_mean_size": 8.3}}}, {"quantity": "the reaction energy, in eV", "methods_and_checks": ["Plane-wave PAW DFT on slabs in VASP 6.6.1, with no zero-point terms. A learned potential proposed the structures, r²SCAN+rVV10 converged them, and any other method is a single point on those. Where 17 saddles from the same search were set against experiments, mostly for small molecules on silicon and metals, r²SCAN+rVV10's energy from the gas was off by 0.38 eV on average (70% of their mean size), and too low in 16. Against seven measured activation energies of eliminations from silanes, halodisilanes and germanes in the gas, r²SCAN+rVV10 with zero-point terms was off by 0.18 eV on average (8%), and missed our mark on the changes between like reactions (0.28 eV off, or about 100% of their mean size). On those molecules ωB97M-V (7%) and CCSD(T) (5%) met our marks. The highest step of one atom's removal didn't predict the measured activation energies of eight whole etches of Si and SiO₂, and missed our mark. Three of those, all by halogens or their atoms, had a stage for which no path to a stable product was found, and the other five were off by 0.8 eV on average (about 80%). These checks, and any counts of repeated searches, are from calculations in our DFT code, another code. The quickest 26 of 28 steps that were searched afresh in both codes had the same sort of outcome, though in one a search found only a part of the path. Their r²SCAN+rVV10 barriers and other energies differed by a mean 0.018 eV (under 2%), and by at most 0.05 eV but for two reaction energies (0.13 and 0.28 eV), whose searches probably found different products. The other 2 weren't compared. RPBE has no dispersion term, so can put a state that dispersion binds, as it does a large adsorbed molecule, far too high. The methods' agreement is therefore also counted without it. A value “on a cluster” is a hybrid's on the slab, corrected to the named method on a cluster that is cut from it, and so isn't independent of that hybrid's."], "agreement": {"margin": 0.03, "all methods but RPBE": {"on_each_pair's_order": {"agree": 1, "disagree": 0}}, "all methods": {"on_each_pair's_order": {"agree": 0, "disagree": 0, "too_close_to_tell": 1}}, "HSE06-D3(BJ) against r²SCAN+rVV10": {"on_each_pair's_order": {"agree": 1, "disagree": 0}, "mean_difference": 0.15, "mean_absolute_difference_as_percent_of_the_mean_size": 34.1}, "rev-vdW-DF2 against r²SCAN+rVV10": {"on_each_pair's_order": {"agree": 1, "disagree": 0}, "mean_difference": 0.11, "mean_absolute_difference_as_percent_of_the_mean_size": 25.0}, "RPBE against r²SCAN+rVV10": {"on_each_pair's_order": {"agree": 0, "disagree": 0, "too_close_to_tell": 1}, "mean_difference": 0.34, "mean_absolute_difference_as_percent_of_the_mean_size": 77.3}}}]}